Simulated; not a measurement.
{"formula": "SrHf(PO4)2", "space_group": "P-3", "property": "spin–orbit splittings at the band edges", "method": {"name": "r²SCAN with spin–orbit coupling", "program": "dft", "known_error": "In our tests on 11 semiconductors with no atom heavier than tellurium, r²SCAN's split-off energies were typically 5% under the measured ones (in Carrier and Wei, arXiv:cond-mat/0403409), while its gaps are usually too narrow, and its spin splittings have had only one test against measurement (Sakano et al., arXiv:1205.3005)."}, "notes": ["The bands, and so the gap, were made self-consistent with spin–orbit coupling, with no atom moved.", "The crystal has an inversion, which with time reversal keeps every level twofold, so no band's spins are split.", "Coordinates of k are in the reciprocal axes of the conventional cell.", "The remaining notes are on the crystal's structure and ground state.", "The gap in r²SCAN is typically 20 to 30% too narrow, by our tests."], "caution": "The crystal's structure or ground state is in some doubt; see the notes after the results.", "structure": {"cell": {"a": 5.155, "c": 7.149}, "sites": [["Sr", "1a", 0, 0, 0], ["Hf", "1b", 0, 0, 0.5], ["P", "2d", "1/3", "2/3", 0.2403], ["O", "2d", "1/3", "2/3", 0.0304], ["O", "6g", 0.1211, 0.3495, 0.3178]], "relaxed_in": "r²SCAN", "starting_structure": "a calculated one from the Alexandria database"}, "values": {"r²SCAN_gap_without_the_coupling_eV": 5.23, "r²SCAN_gap_with_the_coupling_eV": 5.2, "valence_top_at": "near k = (0.33, 0.33, 0.06)", "conduction_bottom_at": "Γ", "valence_spin_splitting_meV": 0, "valence_spin_splitting_coefficient_α_eV_Å": 0, "conduction_spin_splitting_meV": 0, "conduction_spin_splitting_coefficient_α_eV_Å": 0}, "ground_state": {"method": "r²SCAN", "program": "dft", "energy_above_hull_meV_per_atom": 28, "magnetic_order": "none"}, "notes_on_the_results": {"notes": ["Without the coupling, neither edge is a threefold level that lies clear of the other bands, so no split-off energy is given.", "The remaining notes are on the crystal's structure and ground state.", "Another structure of this formula, one built by analogy with a form of SrTiP₂O₈, in space group C2/c, lies 24 meV per atom below the crystal."]}, "run_times": {"this_property": ["r²SCAN+SOC single point with band energies (12 atoms, 72 k-points, with a search for the band edges over many further k-points): 10 s on 16 vCPUs (AMD EPYC)."]}}